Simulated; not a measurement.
{"formula": "SrSn2Se4", "space_group": "Fdd2", "property": "relaxed structure and ground state", "method": {"name": "HSE06", "program": "VASP 6.6.1", "in_general": "The crystal is relaxed with density functional theory in VASP, a plane-wave PAW code, using HSE06, a hybrid functional with a quarter of exact exchange at short range, with spin. DFT starts from a learned potential's guess (PET-MAD or PET-OMat) where that lies near the starting structure, and from the starting structure too where the guess goes far. A few collinear magnetic orders are tried wherever a moment survives, and the relaxation keeps the starting symmetry unless such an order lowers it. All this is at 0 K, for perfectly ordered crystals, without zero-point energy, spin–orbit coupling, a Hubbard U or long-range dispersion forces. VASP gives the energies, forces and stresses, and our own optimiser moves the atoms and the cell, with the stress corrected for the finite cutoff."}, "caution": "Some of these results are doubtful; see the notes after them.", "values": {"volume_Å3_per_atom": 31.47, "density_g_per_cm3": 4.83, "formation_energy_eV_per_atom": -0.923, "magnetic_order": "none"}, "structure": {"cell": {"a": 21.435, "b": 21.312, "c": 15.43}, "sites": [["Sr", "8a", 0, 0, 0], ["Sr", "8a", 0, 0, 0.4726], ["Sr", "16b", 0.005, 0.2455, 0.9924], ["Sn", "16b", 0.058, 0.1246, 0.1917], ["Sn", "16b", 0.0797, 0.375, 0.2785], ["Sn", "16b", 0.1038, 0.3748, 0.7821], ["Sn", "16b", 0.1162, 0.1253, 0.7552], ["Se", "16b", 0.034, 0.3752, 0.591], ["Se", "16b", 0.031, 0.1224, 0.87], ["Se", "16b", 0.0169, 0.1266, 0.3456], ["Se", "16b", 0.0272, 0.3769, 0.0733], ["Se", "16b", 0.1128, 0.2201, 0.6552], ["Se", "16b", 0.1135, 0.0317, 0.6534], ["Se", "16b", 0.1218, 0.218, 0.1405], ["Se", "16b", 0.1224, 0.031, 0.1426]], "relaxed_in": "HSE06", "starting_structure": "a measured one from the Crystallography Open Database", "before_relaxation": {"space_group": "Fdd2", "cell": {"a": 21.892, "b": 21.893, "c": 13.547}, "sites": [["Sr", "8a", 0, 0, 0], ["Sr", "8a", 0, 0, 0.4948], ["Sr", "16b", 0.0018, 0.2473, 0.9958], ["Sn", "16b", 0.0683, 0.1254, 0.2067], ["Sn", "16b", 0.0741, 0.3748, 0.2785], ["Sn", "16b", 0.1127, 0.3761, 0.7489], ["Sn", "16b", 0.114, 0.1246, 0.7488], ["Se", "16b", 0.0317, 0.3755, 0.6107], ["Se", "16b", 0.0337, 0.1231, 0.8794], ["Se", "16b", 0.0359, 0.127, 0.3844], ["Se", "16b", 0.0369, 0.3743, 0.0979], ["Se", "16b", 0.1205, 0.2153, 0.6332], ["Se", "16b", 0.121, 0.0355, 0.6299], ["Se", "16b", 0.1222, 0.2156, 0.1301], ["Se", "16b", 0.1227, 0.034, 0.1329]]}}, "measured": ["The calculation began from the structure of COD 4000406 (Assoud et al., Chemistry of Materials, 2004, doi:10.1021/cm0499242)."], "notes_on_the_results": {"notes": ["Relaxed SrSn₂Se₄: space group Fdd2, 56 atoms in the primitive cell, 31.47 Å³ per atom, 4.83 g/cm³", "Neighbours: Sr1 and Sr3 have 8 Se at 3.10 to 3.63 Å [SrSe₈ triangular dodecahedron]. Sr2 has 8 Se (6 at 3.10 to 3.35 and 2 at 3.76 Å). Sn1 and Sn4 have 4 Se at 2.51 to 2.54 Å [SnSe₄ tetrahedron, angles 103 to 119°]. Sn2 and Sn3 have 4 Se (3 at 2.76 to 2.87 and 1 at 3.30 to 3.36 Å) [SnSe₄, with angles of 84 to 135°; more Se from 3.77 Å]. Se1 and Se4 have 2 Sn (1 at 2.51 and 1 at 3.30 to 3.36 Å) and 2 Sr at 3.10 Å. Se2, Se3 and Se7 have 2 Sn at 2.53 to 2.83 Å (81 to 105° apart) and 2 Sr at 3.28 to 3.58 Å. Se5 has 2 Sn at 2.54 and 2.87 Å (80° apart) and 2 Sr at 3.18 and 3.63 Å. Se6 has 2 Sn at 2.54 and 2.82 Å (81° apart) and 2 Sr at 3.23 and 3.76 Å. Se8 has 2 Sn at 2.54 and 2.86 Å (80° apart) and 2 Sr at 3.28 and 3.49 Å. The shortest Sn–Sn distance is 3.49 Å and Sr–Sn 3.91 Å.", "This relaxation began from a learned potential's guess, far from the starting structure, from which the calculation couldn't be completed.", "Formation energy: −0.923 eV per atom, from fcc Sr (space group Fm-3m), grey Sn (space group Fd-3m) and trigonal Se (space group P3_121).", "Magnetism: no moments.", "r²SCAN had relaxed the crystal to 31.20 Å³ per atom.", "Band gap (HSE06): no result, since the search for the band edges couldn't be completed."]}, "run_times": {"this_calculation": ["The learned potential PET-MAD, first guess at the structure, which DFT may not use (56 atoms): 29 s on 4 vCPUs (AMD EPYC).", "The learned potential PET-OMat, finite-difference Hessian to precondition DFT's relaxation, 3 runs (56 atoms): 18 to 19 s each on 4 vCPUs (AMD EPYC), summing to 56 s.", "Our DFT code, r²SCAN relaxation (56 atoms, 16 k-points, 10 steps): 2.1 min on 16 vCPUs (AMD EPYC).", "Our DFT code, r²SCAN relaxation (56 atoms, 1 k-point, 9 steps): 96 s on 4 vCPUs (Intel Xeon)."]}}